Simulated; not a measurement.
{"formula": "Ni5Cu", "space_group": "P4/mmm", "property": "relaxed structure and formation energy", "method": {"name": "r²SCAN", "program": "dft", "known_error": "On magnetic metals in our tests, it missed measured formation enthalpies by 0.08 eV per atom and volumes by 2% on average."}, "notes": ["A learned potential took the relaxation's first steps, and DFT finished it. No distortion of lower symmetry was looked for, except any that an order of spins or orbitals brings, so the crystal may be unstable against one.", "The hull is built from a list of measured and predicted phases of these elements, in the same method. Most of those were relaxed by a learned potential and then loosely by DFT, which in a few left the potential's cell as it was.", "In our tests the cohesive energies of 22 transition metals missed by 0.4 eV per atom on average, and a compound carries its elements' errors in proportion.", "The states at the Fermi level are averaged over about 0.1 eV.", "A label such as Ni1 counts that element's sites, in the structure's order.", "The formation energy is relative to ferromagnetic fcc Ni and fcc Cu.", "Our list of phases has no other structure of this formula, so none was compared.", "r²SCAN can give a metal moments that are too large, or that the real one lacks, and can choose the wrong order."], "caution": "Some of these results are doubtful; see the notes after them.", "values": {"formation_energy_eV_per_atom": 0.024, "energy_above_hull_meV_per_atom": 24, "cohesive_energy_eV_per_atom": 4.5, "band_gap_eV": 0.0, "states_at_fermi_level_per_eV_per_atom": 1.13, "unenhanced_sommerfeld_coefficient_mJ_per_K2_per_mol_of_atoms": 2.65, "density_g_per_cm3": 9.28, "volume_Å3_per_atom": 10.65, "magnetic_order": "ferromagnetic", "kind_of_order_is_decided_in_this_method": false, "net_moment_μB_per_formula_unit": 3.44, "dimensions_of_bonding": 3, "is_polar": false, "nearest_neighbours_Å": {"Ni–Ni": 2.44, "Cu–Cu": 2.47}, "neighbours": {"Ni1": "12 Ni (8 at 2.46 and 4 at 2.47 Å) [cuboctahedron]", "Ni2": "8 Ni (4 at 2.44 and 4 at 2.47 Å) and 4 Cu at 2.51 Å [cuboctahedron]", "Ni3": "12 Ni (4 at 2.44, 4 at 2.46 and 4 at 2.47 Å) [cuboctahedron]", "Cu": "4 Cu at 2.47 Å and 8 Ni at 2.51 Å [cuboctahedron]"}, "lowest_mixture_of_other_formulas": [{"formula": "Ni", "share_of_atoms": 0.833}, {"formula": "Cu", "share_of_atoms": 0.167}], "energy_above_that_mixture_meV_per_atom": 24}, "structure": {"cell": {"a": 2.469, "c": 10.483}, "sites": [["Ni", "1a", 0, 0, 0], ["Ni", "2g", 0, 0, 0.3281], ["Ni", "2h", 0.5, 0.5, 0.1655], ["Cu", "1d", 0.5, 0.5, 0.5]], "relaxed_in": "r²SCAN", "before_relaxation": {"source": "a calculated one from the Alexandria database", "space_group": "P4/mmm", "cell": {"a": 2.492, "c": 10.643}, "sites": [["Ni", "1a", 0, 0, 0], ["Ni", "2g", 0, 0, 0.3279], ["Ni", "2h", 0.5, 0.5, 0.1649], ["Cu", "1d", 0.5, 0.5, 0.5]]}}, "notes_on_the_results": {"notes": ["The relaxed crystal is itself among the listed phases, one from Alexandria.", "The magnetic order is undecided, since the lowest states are too close to rank with confidence."]}, "run_times": {"relaxation_and_ground_state": ["The learned potential PET-OMat, first guess at the structure, which DFT may not use (6 atoms): 9 s on 4 vCPUs (Intel Xeon).", "r²SCAN single point, 23 runs: from 12 s (6 atoms, 676 k-points, light settings) to 13 min (12 atoms, 338 k-points, spin-polarised, light settings) on 4 vCPUs (AMD EPYC), summing to 60 min.", "r²SCAN single point, 16 runs (spin-polarised): from 16 s to 4.5 min (both of those: 12 atoms, 384 k-points, light settings) on 16 vCPUs, summing to 24 min.", "r²SCAN relaxation (6 atoms, 576 k-points, spin-polarised, 5 steps): 3.5 min on 4 vCPUs (AMD EPYC).", "r²SCAN relaxation (12 atoms, 312 k-points, spin-polarised, 6 steps): 76 s on 16 vCPUs (AMD EPYC).", "r²SCAN single point, with its SCF unconverged (12 atoms, 392 k-points, spin-polarised, light settings): 10 min on 4 vCPUs (AMD EPYC).", "r²SCAN single point with band energies (6 atoms, 1,568 k-points, bands at 304 k-points, spin-polarised): 28 s on 16 vCPUs (AMD EPYC).", "Together these used 12 vCPU-hours."]}}